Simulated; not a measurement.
{"formula": "SrGa3(BO3)4", "space_group": "R32", "property": "electric field gradients and quadrupole couplings", "method": {"name": "r²SCAN", "program": "dft", "known_error": "In our tests on 74 crystals, none a known magnet or with a U, 83 quadrupole couplings lay typically 10% from the measured ones, but small ones can be far off, and in four salts with nearly degenerate d orbitals Fe's Mössbauer splittings were mostly 1.6 to 3 times too large."}, "notes": ["The gradients are for atoms at rest. Vzz is the tensor's principal value of largest size. A coupling is the size of eQVzz/h, for the isotope's tabulated quadrupole moment Q (Stone, IAEA, INDC(NDS)-0833, 2021). A site's number counts its element's sites in the structure's order.", "The gradients are those of the magnetic state, whose order, uneven filling of the orbitals or slight distortion can give a site a gradient or an asymmetry that the structure's symmetry forbids. Where it makes a site's atoms differ, the largest is given. An NQR line leaves out the hyperfine field of that order, which would split it.", "The remaining notes are on the crystal's structure and ground state.", "Without a U, r²SCAN can turn an insulating oxide or halide with moments into a metal.", "r²SCAN can give a metal moments that are too large, or that the real one lacks, and can choose the wrong order."], "caution": "The crystal's structure or ground state is in some doubt; see the notes after the results.", "values": {"sites": {"Sr": {"Vzz_1e21_V_per_m2": -3.51, "asymmetry": 0.0, "isotope": "87Sr", "quadrupole_coupling_size_MHz": 25.9, "highest_NQR_line_MHz": 4.31}, "Ga": {"Vzz_1e21_V_per_m2": 3.35, "asymmetry": 0.18, "Vzz_axis": "at 80° to its shortest bond (to O)", "isotope": "69Ga", "quadrupole_coupling_size_MHz": 13.9, "highest_NQR_line_MHz": 6.97}, "B1": {"Vzz_1e21_V_per_m2": 2.87, "asymmetry": 0.0, "isotope": "11B", "quadrupole_coupling_size_MHz": 2.81, "highest_NQR_line_MHz": 1.41}, "B2": {"Vzz_1e21_V_per_m2": 2.67, "asymmetry": 0.14, "isotope": "11B", "quadrupole_coupling_size_MHz": 2.63, "highest_NQR_line_MHz": 1.32}, "O1": {"Vzz_1e21_V_per_m2": -6.96, "asymmetry": 0.57, "isotope": "17O", "quadrupole_coupling_size_MHz": 4.31, "highest_NQR_line_MHz": 1.22}, "O2": {"Vzz_1e21_V_per_m2": -6.58, "asymmetry": 0.55, "isotope": "17O", "quadrupole_coupling_size_MHz": 4.07, "highest_NQR_line_MHz": 1.16}, "O3": {"Vzz_1e21_V_per_m2": 6.81, "asymmetry": 0.38, "isotope": "17O", "quadrupole_coupling_size_MHz": 4.22, "highest_NQR_line_MHz": 1.23}}}, "structure": {"cell": {"a": 9.497, "c": 7.665}, "sites": [["Sr", "3a", 0, 0, 0], ["Ga", "9d", 0.5547, 0, 0], ["B", "3b", 0, 0, 0.5], ["B", "9e", 0.442, 0, 0.5], ["O", "9e", 0.5889, 0, 0.5], ["O", "9e", 0.855, 0, 0.5], ["O", "18f", 0.0302, 0.2204, 0.1944]], "relaxed_in": "r²SCAN", "starting_structure": "a calculated one from the Alexandria database"}, "ground_state": {"method": "r²SCAN", "program": "dft", "energy_above_hull_meV_per_atom": 84, "magnetic_order": "ferromagnetic", "kind_of_order_is_decided_in_this_method": false}, "notes_on_the_results": {"notes": ["By Löwdin's projections, Ga's p orbital along the axis of Vzz holds 0.39 electrons, and the two across it 0.41 each on average. These counts move charge from anions to cations, so they compare only between sites with like neighbours, and to about 0.03 electron. In our tests an imbalance of under 0.2 electron followed the gradient poorly.", "At Sr, B1, B2, O1, O2 and O3, a coarser mesh of k-points may change the gradient by up to a quarter, or by 0.04 × 10²¹ V/m² where it is small.", "The remaining notes are on the crystal's structure and ground state.", "The magnetic order is undecided, since a rougher run with opposed spins, which are slight within the atomic spheres, ended near or below parallel spins and wasn't followed up.", "The ground state's Fermi level lies about 0.2 eV below a gap of about 5.2 eV, with 1 hole between them for every 20 atoms. A functional without exact exchange, or a high symmetry, can spread out a carrier that the real crystal traps."]}, "run_times": {"this_property": ["r²SCAN single point with electric field gradients, 2 runs (20 atoms, spin-polarised): 42 s (8×8×8 k-mesh) and 61 s (11×11×11 k-mesh) on 16 vCPUs (AMD EPYC).", "r²SCAN single point (20 atoms, 8×8×8 k-mesh, spin-polarised): 49 s on 16 vCPUs (AMD EPYC).", "Together these used 41 vCPU-minutes."]}}